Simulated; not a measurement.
{"formula": "C17H13F3O2S", "space_group": "P-1", "property": "refractive index and optical absorption", "method": {"name": "r²SCAN+rVV10 by independent particles, moved to HSE06's gap, without excitons, local fields, phonons or spin–orbit coupling", "program": "dft", "known_error": "In our tests on three crystals of molecules or rare-gas atoms the refractive index was 6 to 9% too high, partly because their relaxed cells are denser than the measured ones."}, "notes": ["Local fields, which are strong in a molecule or a molecular ion, would lower the index most along its bonds, and can halve the birefringence, though they hardly changed a carbonate's.", "The onsets rest on HSE06's gap, which is too narrow in such crystals, and leave out excitons, which lower a real edge and so take back much of that error, or reverse it. In our two tests, that gap lay 0.3 and 0.4 eV above the measured edge of absorption.", "Coordinates of k are in the reciprocal axes of the conventional cell.", "The remaining notes are on the crystal's structure and ground state.", "In a crystal of molecules, the gap in r²SCAN+rVV10 was typically 35 to 45% narrower than by G₀W₀ in our tests."], "values": {"refractive_index_at_long_wavelengths": 1.77, "electronic_permittivity": 3.14, "refractive_index_at_589_nm": 1.84, "refractive_index_at_589_nm_by_polarisation": {"at 47° from a": 1.66, "at 32° from b": 1.87, "at 36° from c": 1.97}, "birefringence_at_long_wavelengths": 0.255, "birefringence_at_589_nm": 0.309, "abbe_number": 14, "onset_of_direct_absorption_at_1_per_μm_eV": 3.58, "onset_above_band_gap_eV": 0.08, "onset_of_direct_absorption_at_10_per_μm_eV": 3.64, "direct_absorption_at_589_nm_per_μm": 0, "efficiency_of_an_ideal_solar_cell_0.5_μm_thick_by_direct_absorption_percent": 1.0}, "structure": {"cell": {"a": 6.083, "b": 9.747, "c": 13.046, "alpha": 76.27, "beta": 86.35, "gamma": 88.94}, "sites": [["C", "2i", 0.004, 0.2298, 0.4447], ["C", "2i", 0.0123, 0.0342, 0.8406], ["C", "2i", 0.0225, 0.2195, 0.1302], ["C", "2i", 0.0601, 0.7483, 0.3743], ["C", "2i", 0.0634, 0.2863, 0.528], ["C", "2i", 0.0896, 0.8272, 0.1611], ["C", "2i", 0.1115, 0.0894, 0.1241], ["C", "2i", 0.1755, 0.8588, 0.5438], ["C", "2i", 0.1932, 0.7691, 0.8288], ["C", "2i", 0.2302, 0.0228, 0.8021], ["C", "2i", 0.2391, 0.807, 0.0858], ["C", "2i", 0.2432, 0.836, 0.3646], ["C", "2i", 0.2522, 0.3826, 0.5123], ["C", "2i", 0.2852, 0.6302, 0.8167], ["C", "2i", 0.2998, 0.8906, 0.4479], ["C", "2i", 0.3189, 0.8923, 0.7971], ["C", "2i", 0.3716, 0.6755, 0.0935], ["H", "2i", 0.1014, 0.2575, 0.3703], ["H", "2i", 0.1224, 0.3138, 0.1038], ["H", "2i", 0.2175, 0.9022, 0.609], ["H", "2i", 0.2315, 0.6052, 0.7447], ["H", "2i", 0.2729, 0.8887, 0.0143], ["H", "2i", 0.2809, 0.0829, 0.0945], ["H", "2i", 0.2294, 0.5443, 0.8827], ["H", "2i", 0.3275, 0.1182, 0.7756], ["H", "2i", 0.3418, 0.8608, 0.2906], ["H", "2i", 0.4432, 0.9582, 0.4372], ["H", "2i", 0.4647, 0.6311, 0.8108], ["H", "2i", 0.4883, 0.885, 0.767], ["H", "2i", 0.5082, 0.4509, 0.4252], ["O", "2i", 0.2844, 0.4546, 0.5761], ["O", "2i", 0.3803, 0.3853, 0.427], ["S", "2i", 0.0058, 0.3165, 0.7357], ["F", "2i", 0.2524, 0.5618, 0.0876], ["F", "2i", 0.476, 0.6385, 0.1843], ["F", "2i", 0.4701, 0.3071, 0.986]], "relaxed_in": "r²SCAN+rVV10", "starting_structure": "a measured one from the Crystallography Open Database"}, "ground_state": {"method": "r²SCAN+rVV10", "program": "dft", "energy_above_hull_meV_per_atom": 220, "magnetic_order": "none"}, "notes_on_the_results": {"notes": ["Every transition is moved up by 0.76 eV, which makes the least direct gap 3.55 eV, as in HSE06. The band gap in HSE06 is 3.50 eV, and without phonons nothing is absorbed between the two.", "The transition across r²SCAN+rVV10's least direct gap, at the zone-boundary point k = (0.5, 0.5, 0), is forbidden or nearly so: its Kane energy 2|p|²/m is under 0.01 eV. The first transition at that point whose mean Kane energy is 1 eV or more lies 0.61 eV higher. But absorption is strong just above that gap, so the transition across the least direct gap doesn't describe the edge.", "Some polarisation reaches 1 per μm at 3.57 eV, and at 4.16 eV all of them do, a spread of 0.59 eV. The first polarisation lies at 32° from c and the last at 32° from a, 72° apart.", "Up to 11 eV, the mean ε₂, smoothed by 0.1 eV, has 5 peaks, of which the lowest in energy and the most prominent are 2.5 at 3.8 eV, 3.1 at 4.8 eV, 2.8 at 6.1 eV and 1.9 at 6.8 eV.", "The remaining notes are on the crystal's structure and ground state.", "Its volume ends 6% smaller than in the measured structure from which it began. The calculation leaves out thermal and zero-point expansion."]}, "run_times": {"this_property": ["HSE06 single point with band energies (72 atoms, 12 k-points, bands at 4 k-points): 65 s on 32 vCPUs (Intel Xeon).", "r²SCAN+rVV10 single point with independent-particle optics (72 atoms, 24 k-points, 12-point k-mesh for the optics, 298 bands, k·p interpolation between the k-points): 65 s on 16 vCPUs (Intel Xeon).", "r²SCAN+rVV10 single point with independent-particle optics (72 atoms, 24 k-points, 1 k-point for the optics, 102 empty bands): 34 s on 16 vCPUs (AMD EPYC).", "Together these used 61 vCPU-minutes."]}}